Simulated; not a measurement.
{"formula": "Eu3Pd4As4", "space_group": "Pmmm", "property": "surface energy and work function", "of": {"face": "(0 0 1)", "termination": "half a plane of Eu, with As at 1.27 Å beneath it as cut"}, "method": {"name": "r²SCAN on a slab", "program": "dft", "known_error": "In our r²SCAN tests on four faces of Fe and Ni, work functions were 0.25 to 1.0 eV too low, and Fe's mean surface energy matched measurement; other magnets' are untested."}, "notes": ["The slab was started in the crystal's magnetic order, and no other was tried at the face.", "The surface stress is rough: in our test on one face of a metal, it went from 0.8 to 1.9 N/m with the mesh and the thickness.", "The moments are sizes, for each element's outermost atoms, however deep those lie. Each is within a sphere whose radius is about 0.4 of its atom's shortest bond, so a change in that bond at the face changes the value by that alone.", "The cut leaves half of one plane on each side, and a face that ends in a whole plane can have very different values.", "The cut breaks 22.3 Eu–As (3.25 Å), 11.2 Eu–Pd (3.19 Å) and 5.6 As–As (2.55 Å) bonds per nm², for the two new faces together.", "The slab is bare and stoichiometric. A learned potential (PET-OMat) chose its cut and starting positions, from which r²SCAN relaxed it. A reconstruction may have been missed, and no other thickness was tried.", "The remaining notes are on the crystal's structure and ground state.", "r²SCAN puts Eu's filled 4f levels too high, which narrows the gap of a compound of divalent Eu or closes it, and its volume can be 5% too small.", "r²SCAN can choose the wrong magnetic order in a metal."], "values": {"surface_energy_J_per_m2": 1.03, "work_function_eV": 2.56, "tensile_surface_stress_averaged_over_directions_N_per_m": 0.1, "outer_atoms_move_out_from_slab_middle_A": {"Eu": -0.3}, "moment_within_spheres_of_topmost_atoms_μB": {"Eu": 6.79}, "their_moment_within_spheres_in_the_crystal_μB": {"Eu": 6.76}}, "structure": {"cell": {"a": 4.16, "b": 4.307, "c": 12.764}, "sites": [["Eu", "1a", 0, 0, 0], ["Eu", "2r", 0, 0.5, 0.2987], ["Pd", "1c", 0, 0, 0.5], ["Pd", "1h", 0.5, 0.5, 0.5], ["Pd", "2s", 0.5, 0, 0.1898], ["As", "2s", 0.5, 0, 0.3828], ["As", "2t", 0.5, 0.5, 0.0997]], "relaxed_in": "r²SCAN", "starting_structure": "a calculated one from the Materials Project", "slab": {"atoms": 22, "thickness_A": 12.8, "surface_cell": {"a": 4.31, "b": 8.32, "gamma": 90.0}}}, "ground_state": {"method": "r²SCAN", "program": "dft", "energy_above_hull_meV_per_atom": 0, "magnetic_order": "antiferromagnetic"}, "notes_on_the_results": {"notes": ["Another cut of this face gives 1.07 J/m², as the mean of its two sides."]}, "run_times": {"this_property": ["The learned potential PET-OMat, first guess at the structure, which DFT may not use (22 atoms): 8 s on 4 vCPUs (AMD EPYC).", "The learned potential PET-OMat, screening and relaxations of candidate slabs, 3 runs (at most 96 atoms): from 29 s (1 face) to 3.5 min (12 faces) on 16 vCPUs (AMD EPYC), summing to 5.0 min.", "r²SCAN relaxation in a fixed cell, 4 runs (spin-polarised, cell with vacuum): from 3.2 min (22 atoms, 45 k-points, 5 steps) to 20 min (66 atoms, 15 k-points, 6 steps) on 16 vCPUs (Intel Xeon), summing to 43 min.", "r²SCAN single point, 7 runs (spin-polarised): from 2.6 min (22 atoms, 91 k-points, cell with vacuum) to 12 min (88 atoms, 20 k-points, cell with vacuum) on 16 vCPUs (Intel Xeon), summing to 45 min.", "Together these used 25 vCPU-hours.", "These runs were for 4 cuts of its faces together."]}}